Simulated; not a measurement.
{"film": "amorphous InGaZnO₄", "defect": "one added H", "method": "Plane-wave PAW DFT in VASP 6.6.1, with the potentials In_d, Ga_d_GW, Zn, O and H, at 450 eV, in a periodic amorphous cell of about 72 metal atoms, made self-consistent at the one k-point (¼, ¼, ¼). Each run begins with a rough one in PBEsol, which in a charged cell gives a BRMIX warning, as it starts from neutral atoms. Every run is a single point at a structure that r²SCAN relaxed in our DFT code, in a cell that a learned potential had quenched. A defect's structure is a minimum from a search about one site. It needn't be the lowest there, nor its charge the stable one. The cell has one defect for about 100 O, and a uniform background cancels any charge. Its O are matched to the perfect film's by the least movement, which also names any vacant site, and a distance from the defect is from the nearest of that site and its H. r²SCAN and LAK are meta-GGAs, and HSE06 is a screened hybrid. A quadrupole coupling, as NMR sees it, is C_Q = eQV_zz/h, where V_zz is the largest principal value in size of the electric field gradient at the nucleus, with the atoms at rest and no spin. η is that tensor's asymmetry, from 0 to 1, and near 1 the sign of C_Q means little. Q is 2.85783 for ²H, −25.58 for ¹⁷O, 772 for ¹¹⁵In, 107 for ⁷¹Ga and 122 for ⁶⁷Zn, in mb (Pyykkö, Mol. Phys. 116, 1328, 2018), the last good to 8%. The cores are frozen, so their polarisation is left out. The atoms described are any H, any hydroxyl's O, the nearest metal to any H on metal and, where electrons are trapped, the nearby metal or pair of metals whose spheres gain most s electrons in r²SCAN. Beside an H, those must also match the metals that hold the electrons in our DFT code. If that leaves no O or no metal, the most changed one is added, which is that within 4 Å whose 1s level the defect moves most, up or down. In, Ga and Zn count as bonded to O within 2.65, 2.35 and 2.5 Å, and to H within 2.45, 2.2 and 2.25, and H to O within 1.3.", "film's_making": "The film is modelled by 8 cubic, periodic and stoichiometric cells of 168 atoms, with no surface and no hydrogen of their own. A learned potential cooled each from a melt, at 10 K/ps from 1,900 to 700 K, at no pressure. r²SCAN relaxed the cells to zero pressure, though a cube keeps a shear stress of about 1 GPa, and aged them: it put a vacancy (neutral, and +2) or a proton at each O, or a hydride beside each metal atom, relaxed, undid that and relaxed again, and kept any form that was over 0.04 eV lower with no O–O or metal–metal bond. A wider search can still find lower ones. A sputtered or ALD film isn't made so, and its structure may differ.", "known_errors": "Against PySCF's r²SCAN with all electrons in 11 small molecules, the gradients at In, Ga and Zn were on average 10 to 12% too small with the usual potentials, and 2 to 4% with semicore ones, which free the next s and p shells. With either they were about 4% too small at O, and 3% too large at H. In four cells of amorphous InGaZnO₄, semicore potentials raised In's by 10%, Ga's by 9% and Zn's by 4%. No value here is corrected for that. In five defects' cells with the usual potentials, a cutoff of 600 eV or four k-points moved an element's in r²SCAN by under 1% on average. No larger cell was tried, and no second code has repeated a film.", "lab_check": "Against seven measured couplings of Zn, Ga and O in crystalline oxides and hydroxides, r²SCAN's median miss was 20%, which misses our bar of 15%, LAK's 20% and HSE06's 18%. r²SCAN's were 20 to 26% too small at three Ga, 43% at the one Zn, and up to 17% too large at three O. With semicore potentials, which we tried afterwards, its median miss was 18%. We found none at In or H, or in a film.", "series": "Quadrupole couplings: added H atoms in amorphous InGaZnO₄", "cell": {"name": "cell 3, site 119", "atoms_with_no_defect": "In24 Ga24 Zn24 O96", "side_Å": 12.92, "film's_density_g/cm³": 5.84}, "charge": "−1", "hydrogen_is": "a hydroxyl", "atoms_within_4_Å_of_the_defect_or_described_below,_by_their_numbers_in_this_cell,_xyz_in_Å": "H 168: 0.00 0.00 0.00; O 95: -0.45 0.36 -0.82; O 166: 0.55 -0.57 1.30; Zn 55: -2.34 -0.13 -0.57; Ga 30: 1.95 0.70 1.37; Ga 35: 0.35 0.28 -2.47; In 15: 0.55 -2.60 0.66; O 165: 1.89 2.07 0.21; O 117: -2.31 -1.23 1.03; Zn 60: 0.12 -0.34 3.14; O 72: 3.23 -0.35 0.66; O 103: -1.13 -3.07 -0.58; O 83: 2.17 0.35 -2.53; O 161: 1.95 -2.78 -0.90; O 153: -2.64 1.64 -1.67; O 108: -0.30 -1.20 -3.34; O 119: -2.94 1.80 1.10; O 140: 1.43 1.29 3.08; O 98: -0.67 3.38 1.20; Zn 63: 3.50 -0.21 -1.24; Ga 43: 0.89 3.64 0.00; In 18: -2.09 3.13 -0.33; O 134: -0.19 1.81 -3.42; O 156: -1.65 0.65 3.50; Ga 47: -2.61 -2.97 0.51; In 13: -0.40 -4.39 2.57", "about_this_form": ["Its H is bonded as at charge +1, and metals nearby trap the two further electrons. Except in Ga-rich films with no In, such forms nearly always lie over their site's form at +1 in HSE06, even with the Fermi level at the conduction edge.", "The film doesn't go back once this defect is undone, so its changes include a lasting rearrangement."], "nuclei": [{"nucleus": "²H of atom 168", "is": "a hydroxyl's H", "neighbours_(and_how_many_O_each_metal_has)": "nearest O at 1.003 and 1.52 Å; its O has Ga at 1.83 Å (4 O), Zn at 1.97 Å (4 O)", "C_Q_MHz": {"r²SCAN": 0.181, "LAK": 0.177, "HSE06": 0.18}, "η": {"r²SCAN": 0.05, "LAK": 0.06, "HSE06": 0.05}}, {"nucleus": "¹⁷O of atom 95", "is": "a hydroxyl's O", "neighbours_(and_how_many_O_each_metal_has)": "Ga at 1.83 Å (4 O), Zn at 1.97 Å (4 O); H at 1.003 Å", "from_the_defect_Å": 1.0, "in_the_perfect_film": "Ga at 1.90 Å (4 O), Ga at 2.00 Å (5 O), In at 2.11 Å (5 O), Zn at 2.25 Å (5 O)", "moved_from_there_Å": 0.77, "in_the_perfect_film_in_r²SCAN": {"C_Q_MHz": 3.35, "η": 0.24}, "C_Q_MHz": {"r²SCAN": 5.34, "LAK": 5.13, "HSE06": 5.49}, "η": {"r²SCAN": 0.78, "LAK": 0.85, "HSE06": 0.79}}, {"nucleus": "¹¹⁵In of atom 15", "is": "a metal with a share of the trapped electrons", "neighbours": "O at 2.10, 2.13 and 2.14 Å; nearest metal In at 2.79 Å", "from_the_defect_Å": 2.74, "in_the_perfect_film": "O at 2.02, 2.04, 2.06, 2.11 and 2.55 Å; nearest metal Ga at 3.00 Å", "moved_from_there_Å": 0.8, "s_electrons_gained_in_r²SCAN": 0.13, "in_the_perfect_film_in_r²SCAN": {"C_Q_MHz": -122, "η": 0.5}, "C_Q_MHz": {"r²SCAN": -215, "LAK": -231, "HSE06": -229}, "η": {"r²SCAN": 0.9, "LAK": 0.81, "HSE06": 0.86}}, {"nucleus": "¹¹⁵In of atom 13", "is": "a metal with a share of the trapped electrons", "neighbours": "O at 2.10, 2.23, 2.25, 2.36 and 2.44 Å; nearest metal In at 2.79 Å", "from_the_defect_Å": 5.1, "in_the_perfect_film": "O at 2.08, 2.08, 2.13, 2.27, 2.30 and 2.45 Å; nearest metal Zn at 3.19 Å", "moved_from_there_Å": 0.15, "s_electrons_gained_in_r²SCAN": 0.11, "in_the_perfect_film_in_r²SCAN": {"C_Q_MHz": 236, "η": 0.35}, "C_Q_MHz": {"r²SCAN": -287, "LAK": -299, "HSE06": -305}, "η": {"r²SCAN": 0.79, "LAK": 0.76, "HSE06": 0.78}}], "other_atoms_within_4_Å": {"columns": "the atom (and its neighbours), its distance from the defect in Å, C_Q in MHz in the perfect film in r²SCAN, the same here in r²SCAN, LAK and HSE06, and η here in r²SCAN", "rows": ["O 166 (InGaZn, was In2Zn) 1.52 5.89 3.89 3.67 4.03 0.52", "Zn 55 (4 O, was 5 O) 2.41 -31.2 25.5 26.2 26.0 0.36", "Ga 30 (4 O) 2.48 16.9 26.2 26.2 26.9 0.32", "Ga 35 (4 O, was 5 O) 2.51 -7.1 7.8 7.7 8.3 0.34", "O 165 (Ga3) 2.81 5.02 4.70 4.36 4.89 0.41", "O 117 (InGaZn) 2.82 5.25 5.16 4.87 5.33 0.21", "Zn 60 (4 O) 3.16 17.8 -32.9 -33.2 -34.7 0.34", "O 72 (InGaZn, was In2GaZn) 3.32 2.85 5.69 5.30 5.90 0.19", "O 103 (InGaZn) 3.32 5.06 4.66 4.34 4.88 0.30", "O 83 (Ga2Zn) 3.36 5.26 5.70 5.35 5.87 0.37", "O 161 (InGaZn) 3.51 5.20 4.39 4.11 4.59 0.87", "O 153 (InGaZn2, was InGa2Zn) 3.53 1.93 4.07 3.84 4.25 0.40", "O 108 (InGa2) 3.57 4.10 4.10 3.86 4.26 0.30", "O 119 (InGaZn, was InGaZn2) 3.62 -2.71 -3.05 -2.88 -3.21 0.74", "O 140 (Ga2Zn2, was GaZn3) 3.64 -3.90 3.29 3.08 3.41 0.93", "O 98 (In2GaZn) 3.65 -1.43 1.82 1.61 1.99 0.26", "Zn 63 (4 O) 3.72 -21.2 16.1 16.6 16.7 0.74", "Ga 43 (5 O) 3.74 -21.3 -12.2 -12.1 -12.6 0.90", "In 18 (5 O, was 6 O) 3.78 -208 153 151 161 0.95", "O 134 (InGa2, was InGa2Zn) 3.87 3.11 4.16 3.90 4.31 0.48", "O 156 (In2Zn2) 3.92 3.88 1.56 1.52 1.65 0.83", "Ga 47 (4 O) 3.99 11.0 13.3 13.2 13.6 0.77"]}, "run_times": ["r²SCAN ground state, with core levels and field gradients, in VASP, 2 runs (168 to 169 atoms): 440 to 533 s each on 16 vCPUs (AMD EPYC, Intel Xeon).", "LAK ground state, with core levels and field gradients, in VASP (169 atoms): 1,008 s on 16 vCPUs (AMD EPYC).", "HSE06 ground state, with core levels and field gradients, in VASP (169 atoms): 3,637 s on 16 vCPUs (Intel Xeon)."]}